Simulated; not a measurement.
{"formula": "MgNbIrZn", "space_group": "F-43m", "property": "relaxed structure and formation energy", "method": {"name": "r²SCAN", "program": "dft", "known_error": "On alloys and other crystals with few anions or none in our tests, it missed measured formation enthalpies by 0.05 eV per atom and volumes by 1.5% on average. Its competing phases and elements may have used any of our builds. Put on one zero, their energies agreed within 0.13 meV per atom in nine of ten, but about one magnetic run in fifty ended in another state."}, "notes": ["A learned potential took the relaxation's first steps, and DFT finished it. No distortion of lower symmetry was looked for, except any that an order of spins or orbitals brings, so the crystal may be unstable against one.", "The values with spin–orbit coupling rest on a further run, with no atom moved. All the others leave it out.", "The hull is built from a list of measured and predicted phases of these elements, in the same method. Most of those were relaxed by a learned potential and then loosely by DFT, which in a few left the potential's cell as it was.", "In our tests the cohesive energies of 22 transition metals missed by 0.4 eV per atom on average, and a compound carries its elements' errors in proportion.", "Our list of phases has no other structure of this formula, so none was compared.", "In an intermetallic compound, boride, carbide or silicide of a transition metal, the gap in r²SCAN can be too wide as well as too narrow."], "structure": {"cell": {"a": 6.256}, "sites": [["Mg", "4a", 0, 0, 0], ["Nb", "4c", 0.25, 0.25, 0.25], ["Ir", "4b", 0.5, 0.5, 0.5], ["Zn", "4d", 0.75, 0.75, 0.75]], "relaxed_in": "r²SCAN", "before_relaxation": {"source": "a calculated one from the Open Quantum Materials Database", "space_group": "F-43m", "cell": {"a": 6.3}, "sites": [["Mg", "4a", 0, 0, 0], ["Nb", "4c", 0.25, 0.25, 0.25], ["Ir", "4b", 0.5, 0.5, 0.5], ["Zn", "4d", 0.75, 0.75, 0.75]]}}, "values": {"formation_energy_eV_per_atom": -0.381, "energy_above_hull_meV_per_atom": 67, "cohesive_energy_eV_per_atom": 4.57, "band_gap_eV": 0.95, "gap_is_direct": false, "least_direct_gap_eV": 1.31, "density_g_per_cm3": 10.17, "volume_Å3_per_atom": 15.31, "magnetic_order": "none", "formation_energy_with_spin_orbit_eV_per_atom": -0.377, "band_gap_with_spin_orbit_eV": 0.9, "least_direct_gap_with_spin_orbit_eV": 1.21, "dimensions_of_bonding": 3, "is_polar": false, "nearest_neighbours_Å": {"Ir–Zn": 2.71, "Mg–Nb": 2.71, "Nb–Ir": 2.71}, "neighbours": {"Mg": "4 Nb at 2.71 Å, 4 Zn at 2.71 Å and 6 Ir at 3.13 Å", "Nb": "4 Mg at 2.71 Å, 4 Ir at 2.71 Å and 6 Zn at 3.13 Å", "Ir": "4 Nb at 2.71 Å, 4 Zn at 2.71 Å and 6 Mg at 3.13 Å", "Zn": "4 Ir at 2.71 Å, 4 Mg at 2.71 Å and 6 Nb at 3.13 Å"}, "lowest_mixture_of_other_formulas": [{"formula": "Mg2IrZn3", "space_group": "R-3m", "share_of_atoms": 0.45, "formation_energy_eV_per_atom": -0.386, "structure_is_from": "Alexandria"}, {"formula": "Nb3Ir", "space_group": "Pm-3n", "share_of_atoms": 0.3, "formation_energy_eV_per_atom": -0.487, "structure_is_from": "the Materials Project"}, {"formula": "Mg2NbIr3", "space_group": "Cmmm", "share_of_atoms": 0.15, "formation_energy_eV_per_atom": -0.582, "structure_is_from": "Alexandria"}, {"formula": "Mg2IrZn", "space_group": "Cmcm", "share_of_atoms": 0.1, "formation_energy_eV_per_atom": -0.406, "structure_is_by_analogy": true}], "energy_above_that_mixture_meV_per_atom": 67}, "notes_on_the_results": {"notes": ["The formation energy is relative to hcp Mg, bcc Nb, fcc Ir and hcp Zn.", "No moments survive from a start with parallel spins.", "The band gap is indirect, from L to X. The least direct gap lies at X."]}, "run_times": {"relaxation_and_ground_state": ["The learned potential PET-MAD, first guess at the structure, which DFT may not use (4 atoms): 15 s on 4 vCPUs (AMD EPYC).", "r²SCAN single point, 3 runs (4 atoms): from 4 s (5×5×5 k-mesh) to 9 s (5×5×5 k-mesh, spin-polarised) on 4 vCPUs (Intel Xeon), summing to 18 s.", "r²SCAN relaxation (4 atoms, 5×5×5 k-mesh, 5 steps): 4 s on 4 vCPUs (Intel Xeon).", "r²SCAN single point with band energies, 2 runs (4 atoms, 5×5×5 k-mesh): 4 s (bands at 12 k-points) and 10 s (bands at 47 k-points) on 4 vCPUs (Intel Xeon).", "r²SCAN+SOC single point with band energies (4 atoms, 5×5×5 k-mesh, bands at 9 k-points): 10 s on 4 vCPUs (Intel Xeon).", "Together these used 4.1 vCPU-minutes."]}}